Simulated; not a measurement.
{"formula": "V3NiP4", "space_group": "Pm", "property": "relaxed structure and formation energy", "method": {"name": "r²SCAN", "program": "dft", "known_error": "On magnetic metals in our tests, it missed measured formation enthalpies by 0.08 eV per atom and volumes by 2% on average. Its competing phases and elements may have used any of our builds. Put on one zero, their energies agreed within 0.13 meV per atom in nine of ten, but about one magnetic run in fifty ended in another state."}, "notes": ["A learned potential took the relaxation's first steps, and DFT finished it. No distortion of lower symmetry was looked for, except any that an order of spins or orbitals brings, so the crystal may be unstable against one.", "The hull is built from a list of measured and predicted phases of these elements, in the same method. Most of those were relaxed by a learned potential and then loosely by DFT, which in a few left the potential's cell as it was.", "In our tests the cohesive energies of 22 transition metals missed by 0.4 eV per atom on average, and a compound carries its elements' errors in proportion.", "The states at the Fermi level are averaged over about 0.1 eV.", "A label such as V1 counts that element's sites, in the structure's order.", "The formation energy is relative to bcc V, ferromagnetic fcc Ni and black P (measured enthalpies usually start from red P or else from white P, which lies higher).", "Our list of phases has no other structure of this formula, so none was compared.", "r²SCAN can give a metal moments that are too large, or that the real one lacks, and can choose the wrong order."], "structure": {"cell": {"a": 5.363, "b": 3.239, "c": 6.098, "beta": 90.35}, "sites": [["V", "1a", 0, 0, 0], ["V", "1a", 0.4953, 0, 0.0854], ["V", "1b", 0.5055, 0.5, 0.4831], ["Ni", "1b", 0.0008, 0.5, 0.5884], ["P", "1a", 0.2913, 0, 0.7057], ["P", "1a", 0.8116, 0, 0.3611], ["P", "1b", 0.1948, 0.5, 0.2212], ["P", "1b", 0.6947, 0.5, 0.8546]], "relaxed_in": "r²SCAN", "before_relaxation": {"source": "a guess, made by putting other elements into another crystal's structure, and relaxing or resizing it with learned potentials", "space_group": "Pm", "cell": {"a": 5.43, "b": 3.205, "c": 6.053, "beta": 90.09}, "sites": [["V", "1a", 0, 0, 0], ["V", "1a", 0.4991, 0, 0.092], ["V", "1b", 0.5136, 0.5, 0.4861], ["Ni", "1b", 0.0096, 0.5, 0.5938], ["P", "1a", 0.2936, 0, 0.7125], ["P", "1a", 0.8151, 0, 0.3654], ["P", "1b", 0.2005, 0.5, 0.2254], ["P", "1b", 0.6999, 0.5, 0.8566]]}}, "values": {"formation_energy_eV_per_atom": -0.749, "energy_above_hull_meV_per_atom": 64, "cohesive_energy_eV_per_atom": 4.78, "band_gap_eV": 0.0, "states_at_fermi_level_per_eV_per_atom": 0.34, "unenhanced_sommerfeld_coefficient_mJ_per_K2_per_mol_of_atoms": 0.81, "density_g_per_cm3": 5.26, "volume_Å3_per_atom": 13.24, "magnetic_order": "ferrimagnetic", "kind_of_order_is_decided_in_this_method": true, "net_moment_μB_per_formula_unit": 0.9, "dimensions_of_bonding": 3, "is_polar": true, "nearest_neighbours_Å": {"V–P": 2.3, "Ni–P": 2.32}, "neighbours": {"V1": "6 P at 2.35 to 2.46 Å, 4 V (1 at 2.70, 1 at 2.76 and 2 at 3.24 Å) and 2 Ni at 2.99 Å [VP₆ octahedron, angles 70 to 100°]", "V2": "6 P at 2.38 to 2.56 Å and 6 V at 2.70 to 3.24 Å [VP₆ octahedron, angles 70 to 103°]", "V3": "6 P at 2.30 to 2.48 Å, 2 Ni at 2.73 and 2.79 Å and 4 V (2 at 2.92 and 2 at 3.24 Å) [VP₆ octahedron, angles 71 to 106°]", "Ni": "6 P (1 at 2.32, 4 at 2.36 and 1 at 2.47 Å) and 4 V (1 at 2.73, 1 at 2.79 and 2 at 2.99 Å) [NiP₆ octahedron, angles 69 to 105°]", "P1": "2 Ni at 2.36 Å and 4 V (1 at 2.39, 2 at 2.41 and 1 at 2.56 Å)", "P2": "2 Ni at 2.36 Å, 4 V (1 at 2.38 and 3 at 2.43 Å) and 2 P at 2.76 Å", "P3": "5 V (1 at 2.30, 2 at 2.35 and 2 at 2.43 Å), 1 Ni at 2.47 Å and 2 P at 2.76 Å", "P4": "1 Ni at 2.32 Å and 5 V (2 at 2.40, 2 at 2.46 and 1 at 2.48 Å)"}, "shortest_distances_of_other_pairs_Å": {"Ni–Ni": 3.24}, "lowest_mixture_of_other_formulas": [{"formula": "VP", "space_group": "P6_3/mmc", "share_of_atoms": 0.65, "formation_energy_eV_per_atom": -0.918, "structure_is_from": "the Materials Project"}, {"formula": "V2Ni3P3", "space_group": "Amm2", "share_of_atoms": 0.2, "formation_energy_eV_per_atom": -0.756, "structure_is_from": "our own calculations"}, {"formula": "NiP2", "space_group": "Pnnm", "share_of_atoms": 0.15, "formation_energy_eV_per_atom": -0.436, "structure_is_by_analogy": true}], "energy_above_that_mixture_meV_per_atom": 64}, "notes_on_the_results": {"notes": ["Through its 6 P, V1 shares faces with 2 V, edges with 2 V and 4 Ni, and corners with 12 V (V–P–V 122 to 138°). Through its 6 P, V2 shares faces with 2 V, edges with 6 V, and corners with 4 V (V–P–V 122 to 124°) and 8 Ni. Through its 6 P, V3 shares faces with 2 Ni, edges with 6 V, and corners with 8 V (V–P–V 124 to 138°) and 4 Ni. Through its 6 P, Ni shares faces with 2 V, edges with 4 V and 2 Ni, and corners with 12 V.", "The NiP₂ in the mixture lies 20 meV per atom below a measured form, which is in space group C2/c (COD 1526196).", "The relaxed crystal is itself among the listed phases, one built by analogy with a form of Cr₃NiP₄."]}, "run_times": {"relaxation_and_ground_state": ["The learned potential PET-OMat, first guess at the structure, which DFT may not use (8 atoms): 8 s on 4 vCPUs (AMD EPYC).", "r²SCAN single point (8 atoms, 90 k-points, spin-polarised): 44 s on 4 vCPUs (AMD EPYC).", "r²SCAN single point, 2 runs (16 atoms, spin-polarised, light settings): 61 s (210 k-points) and 3.9 min (224 k-points) on 16 vCPUs (AMD EPYC).", "r²SCAN relaxation, 2 runs (spin-polarised, 7 steps): 22 s (8 atoms, 360 k-points) and 37 s (16 atoms, 180 k-points) on 16 vCPUs (AMD EPYC).", "r²SCAN single point (8 atoms, 420 k-points, light settings): 19 s on 4 vCPUs (AMD EPYC).", "r²SCAN single point, 27 runs (spin-polarised): from 7 s (8 atoms, 432 k-points, light settings) to 63 s (16 atoms, 224 k-points, light settings) on 16 vCPUs (AMD EPYC), summing to 10 min.", "r²SCAN single point with band energies (8 atoms, 792 k-points, bands at 547 k-points, spin-polarised): 27 s on 16 vCPUs (AMD EPYC).", "Together these used 4.5 vCPU-hours."]}}